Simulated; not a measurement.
{"formula": "CdTcO4Cl", "space_group": "C2/m", "property": "lattice thermal conductivity", "of": {"temperature_K": 300}, "method": {"name": "harmonic phonons by finite displacements in r²SCAN", "program": "Our DFT code for the forces and phonopy 4.13 for the interpolation, with our own scripts for the force constants and sums", "known_error": "In our tests of r²SCAN, 11 of 136 crystals with a measured structure had an imaginary mode, and in 7 crystals whose lowest mode was at 20i to 73i cm⁻¹, VASP's lay within 9 cm⁻¹ of it."}, "notes": ["Wavevectors q are in the reciprocal axes of the conventional cell.", "The remaining notes are on the crystal's structure and ground state.", "The gap in r²SCAN is typically 20 to 30% too narrow, by our tests."], "caution": "Some of these results are doubtful; see the notes after them.", "structure": {"cell": {"a": 9.101, "b": 7.322, "c": 9.795, "beta": 119.74}, "sites": [["Cd", "4i", 0.1589, 0, 0.2004], ["Tc", "4i", 0.353, 0, 0.6558], ["O", "4i", 0.2035, 0, 0.4597], ["O", "4i", 0.4499, 0, 0.3264], ["O", "8j", 0.1725, 0.3101, 0.2567], ["Cl", "4i", 0.1597, 0, 0.9422]], "relaxed_in": "r²SCAN", "starting_structure": "a calculated one from the Alexandria database"}, "values": {"conductivity_W_per_m_K": null}, "ground_state": {"method": "r²SCAN", "program": "our DFT code", "energy_above_hull_meV_per_atom": 10, "magnetic_order": "none"}, "notes_on_the_results": {"notes": ["No conductivity was calculated, since the Boltzmann equation needs every phonon to be real.", "There are imaginary modes at 4 of the 6 wavevectors that were calculated. The lowest calculated mode is 35i cm⁻¹ at q = (0, 0, 1/2). It has 86% of its kinetic energy on O. O moves furthest. So the crystal would distort at 0 K, unless zero-point motion prevents it. Heat can make such a structure stable, which harmonic phonons can't show."]}, "run_times": {"this_property": ["Our DFT code, r²SCAN single point, 27 runs (14 atoms, 72 k-points): 28 to 65 s each on 4 vCPUs (Intel Xeon), summing to 23 min.", "Our DFT code, r²SCAN single point, 81 runs (28 atoms, 36 k-points): 9 to 35 s each on 16 vCPUs, summing to 27 min.", "Our DFT code, r²SCAN DFPT permittivity and Born charges with their ground state (14 atoms, 63 k-points, further k-points of its own for the field's response): 18 s on 16 vCPUs (Intel Xeon).", "phonopy, phonon spectrum and thermal properties from given force constants (14 atoms): 5 s on 4 vCPUs (AMD EPYC).", "phonopy, phonon density of states from given force constants (14 atoms): 3 s on 4 vCPUs (AMD EPYC).", "Together these used 8.9 vCPU-hours."]}}